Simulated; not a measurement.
{"formula": "LiC5H3O2N4·2H2O", "space_group": "P1", "property": "Pockels effect", "method": {"name": "r²SCAN perturbation theory for χ⁽²⁾, the Raman tensors and the Born charges, and r²SCAN+rVV10 finite displacements for the vibrations at Γ, in a clamped cell at 0 K and at low optical frequency", "program": "The DFT code, with our own scripts for combining those by Veithen, Gonze and Ghosez's formula", "known_error": "In our tests on ten bulk crystals with gaps over 1.5 eV in r²SCAN, a main entry was typically 16% from the measured one and 0.6 to 1.3 times it, but three or four times off against films of AlN and GaN, and other entries were rougher."}, "notes": ["r is in Voigt's notation, with x along a and y in the plane of a and b. Symmetry gives the entries that aren't listed, and all change sign in the inverted crystal.", "Each largest value is over all polarisations of the light and directions of the field. The field's sense, which isn't given, is the one that makes r positive, and its parts' signs follow that.", "A field E changes the refractive index n by −n³rE/2.", "The groups that contain hydrogen are held in one orientation here. In a real crystal such groups often turn or are disordered, which can average their share of the effect away.", "The electrons' and the ions' parts are given for the six largest entries only.", "The remaining notes are on the crystal's structure and ground state.", "The gap in r²SCAN+rVV10 is typically 20 to 30% too narrow, by our tests."], "values": {"largest_r_pm_per_V": 1.93, "largest_n3r_pm_per_V": 9.73, "largest_n3r_over_the_permittivity_along_the_field_pm_per_V": 2.37, "of_the_largest_r": {"light_polarised": "at θ = 44° from z and φ = −125° from x", "field": "at θ = 14° from z and φ = −137° from x", "electrons_part_pm_per_V": 0.96, "ions_part_pm_per_V": 0.97, "clamped_permittivity_along_the_field": 4.84, "vibrations_that_give_most": [{"frequency_cm-1": 97, "part_pm_per_V": -0.45, "kinetic_energy": "48% on O, 25% on N and 19% on C"}]}, "of_the_largest_n3r": {"light_polarised": "at θ = 63° from z and φ = −50° from x", "field": "at θ = 79° from z and φ = 142° from x", "refractive_index": 1.781, "r_pm_per_V": 1.72, "electrons_part_pm_per_V": 0.86, "ions_part_pm_per_V": 0.86}, "of_the_largest_n3r_over_the_permittivity": {"light_polarised": "at θ = 68° from z and φ = −26° from x", "field": "at θ = 76° from z and φ = 11° from x", "refractive_index": 1.696, "r_pm_per_V": 1.62, "electrons_part_pm_per_V": 0.53, "ions_part_pm_per_V": 1.09, "clamped_permittivity_along_the_field": 3.33, "vibrations_that_give_most": [{"frequency_cm-1": 124, "part_pm_per_V": 0.57, "kinetic_energy": "40% on O, 29% on N and 25% on C"}]}, "r_pm_per_V": {"r11": -1.43, "r43": -1.12, "r22": 1.11, "r62": -0.65, "r41": 0.65, "r32": -0.62, "r33": 0.61, "r53": -0.53, "r12": -0.52, "r63": 0.49, "r51": -0.48, "r61": 0.37, "r23": 0.36, "r52": 0.32, "r21": 0.29, "r31": -0.25, "r42": -0.25, "r13": -0.02}, "electrons_parts_pm_per_V": {"r11": -0.39, "r43": -0.42, "r22": 0.27, "r62": -0.34, "r41": 0.33, "r32": -0.39}, "ions_parts_pm_per_V": {"r11": -1.04, "r43": -0.7, "r22": 0.84, "r62": -0.31, "r41": 0.31, "r32": -0.23}, "refractive_indices_for_light_polarised": {"at θ = 76° from z and φ = 42° from x": 1.423, "at θ = 28° from z and φ = 159° from x": 1.742, "at θ = 66° from z and φ = −54° from x": 1.784}}, "structure": {"cell": {"a": 4.434, "b": 5.44, "c": 8.351, "alpha": 105.48, "beta": 103.2, "gamma": 94.7}, "sites": [["Li", "1a", -0.0038, 0.0018, 0.0005], ["C", "1a", 0.1162, 0.6483, 0.5011], ["C", "1a", 0.2314, 0.6192, 0.7643], ["C", "1a", 0.7942, 0.9838, 0.5326], ["C", "1a", 0.93, 0.7681, 0.264], ["C", "1a", 0.9769, 0.822, 0.6062], ["O", "1a", 0.3772, 0.2153, 0.166], ["O", "1a", 0.6456, 0.1468, 0.6044], ["O", "1a", 0.7402, 0.2554, 0.9455], ["O", "1a", 0.8858, 0.7556, 0.1067], ["N", "1a", 0.0528, 0.8007, 0.7713], ["N", "1a", 0.1019, 0.6138, 0.3342], ["N", "1a", 0.2767, 0.5209, 0.6047], ["N", "1a", 0.7877, 0.9469, 0.3617], ["H", "1a", 0.3025, 0.3752, 0.2219], ["H", "1a", 0.3364, 0.5517, 0.8715], ["H", "1a", 0.4111, 0.3791, 0.5733], ["H", "1a", 0.4986, 0.2528, 0.0886], ["H", "1a", 0.6471, 0.0503, 0.2973], ["H", "1a", 0.6917, 0.2129, 0.8187], ["H", "1a", 0.8249, 0.4414, 0.993]], "relaxed_in": "r²SCAN+rVV10", "starting_structure": "a measured one from the Crystallography Open Database"}, "ground_state": {"method": "r²SCAN+rVV10", "program": "dft", "energy_above_hull_meV_per_atom": 81, "magnetic_order": "none"}, "notes_on_the_results": {"notes": ["The electrons' response keeps r²SCAN's own gap, which is about 3.6 eV on its k-mesh, though a mesh can miss the band edges. The cell is clamped, as above its acoustic resonances, so the part that a piezoelectric strain adds is left out.", "The remaining notes are on the crystal's structure and ground state.", "Its volume ends 5% smaller than in the measured structure from which it began. The calculation leaves out thermal and zero-point expansion."]}, "run_times": {"this_property": ["r²SCAN DFPT Raman tensors and χ⁽²⁾ with their ground state (21 atoms, 24 k-points, 60-point k-mesh for the density and further k-points of its own for the field's response): 37 s on 16 vCPUs (AMD EPYC).", "r²SCAN+rVV10 finite-difference Γ-point phonons with their ground state (21 atoms, 60 k-points): 5.5 min on 16 vCPUs (Intel Xeon).", "r²SCAN DFPT permittivity and Born charges with their ground state (21 atoms, 60 k-points, further k-points of its own for the field's response): 11 s on 16 vCPUs (AMD EPYC).", "Together these used 1.7 vCPU-hours."]}}